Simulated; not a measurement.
{"formula": "Au2AgGa", "space_group": "P4/mmm", "property": "Mössbauer parameters", "of": {"nucleus": "197Au"}, "method": {"name": "r²SCAN", "program": "dft", "known_error": "Those of linear gold(I) were 11 to 38% too small, and those of square-planar gold(III) up to 1.9 mm/s off, most of all where the measured one is near zero."}, "notes": ["Spin–orbit coupling is left out, which can move the gradients at and beside Au. In our tests it moved some heavy elements' by next to nothing, and Bi's in Bi₂Se₃ by over half."], "caution": "Some of these results are doubtful; see the notes after them.", "structure": {"cell": {"a": 3.142, "c": 6.915}, "sites": [["Au", "2g", 0, 0, 0.2702], ["Ag", "1c", 0.5, 0.5, 0], ["Ga", "1d", 0.5, 0.5, 0.5]], "relaxed_in": "r²SCAN", "starting_structure": "a calculated one from the Alexandria database"}, "values": {"sites": {"Au": {"isomer_shift_mm_per_s": null, "quadrupole_splitting_mm_per_s": 0.06}}}, "ground_state": {"method": "r²SCAN", "program": "dft", "energy_above_hull_meV_per_atom": 87, "magnetic_order": "none"}, "notes_on_the_results": {"notes": ["The parameters are for atoms at rest. Velocities are for the γ ray of 77.3 keV. The splitting has the sign of eQVzz, for the ground level's tabulated quadrupole moment Q of +547 mb (Stone, IAEA, INDC(NDS)-0833, 2021).", "At Au the isomer shift comes out as +1.55 mm/s.", "At Au, a coarser mesh of k-points changes the quadrupole splitting by 0.03 mm/s.", "So its gradient, in 10²¹ V/m², isn't given as a value: Vzz = +0.52 along c and η = 0.", "By Löwdin's projections in the DFT code, Au's d orbitals hold 9.69 electrons, and dxy + dx²−y² − (dxz + dyz)/2 − dz² is −0.01, with z along the axis of Vzz. These counts move charge from anions to cations, so they compare only between sites with like neighbours, and to about 0.03 electron. A positive imbalance makes Vzz more positive, but uneven p orbitals, which aren't counted, often outweigh it.", "The isomer shift is against a source in Pt, from the density at the nucleus by a straight line that is fitted to the measured shifts of 12 sites. It misses those by nearly a fifth of their range, so the shift isn't given as a value."]}, "run_times": {"this_property": ["r²SCAN single point with electric field gradients (4 atoms, 14,256 k-points): 97 s on 4 vCPUs (Intel Xeon).", "r²SCAN single point with electric field gradients on a coarser k-mesh as a check (4 atoms, 5,776 k-points): 36 s on 4 vCPUs (Intel Xeon).", "r²SCAN single point (4 atoms, 3,072 k-points): 25 s on 4 vCPUs (Intel Xeon).", "Together these used 11 vCPU-minutes."]}}